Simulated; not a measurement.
{"formula": "SrFeCoP2", "space_group": "I-4m2", "property": "optical response and colour of a metal", "method": {"name": "r²SCAN", "program": "dft", "known_error": "In our tests on 21 metals, its reflectance near 633 nm missed the measured one by 4 percentage points in the median, but by 19 to 28 in copper, TiN and AuAl₂, and in an earlier test by 38 in VN."}, "notes": ["The spectrum is that of independent particles, without local fields or spin–orbit coupling. The free electrons' damping isn't calculated, but taken as 0.1 eV. The transitions between bands are smeared by 0.1 eV, and their lifetimes, which would smooth peaks and dips, are left out.", "A reflectance is a flat surface's at normal incidence, and the colour is that of its mirror reflection in daylight. They and ε are means over polarisations. The film is free-standing and has that mean ε, and the sunlight is AM1.5G. The sphere is far smaller than the wavelength, and a value for a range is a mean over photon energy.", "The lowest plasmon is taken as the first energy at which ε₁ rises through zero with an ε₂ under 2, or under 5 if that zero is sharp. The strongest peak of energy loss can lie far higher. Over 8 eV ε₁ often grazes zero, so the plasmon can be many eV wide, and another zero could have counted. Its energy hasn't been tested against measurement.", "The remaining notes are on the crystal's structure and ground state.", "r²SCAN puts the magnetic metals Cr, Fe and Co too low in energy beside many of their compounds, so one that has been made can seem unstable, most of all where that element is among its competing phases."], "structure": {"cell": {"a": 3.724, "c": 11.764}, "sites": [["Sr", "2a", 0, 0, 0], ["Fe", "2c", 0, 0.5, 0.25], ["Co", "2d", 0, 0.5, 0.75], ["P", "4e", 0, 0, 0.3469]], "relaxed_in": "r²SCAN", "starting_structure": "a calculated one from the Open Quantum Materials Database"}, "values": {"unscreened_plasma_energy_of_free_electrons_eV": 3.42, "least_unscreened_plasma_energy_over_polarisations_eV": 2.21, "polarisation_of_plasmon_and_onset": "across c", "lowest_plasmon_eV": 16.74, "interband_onset_eV": null, "reflectance_percent": {"450 nm": 36, "550 nm": 43, "633 nm": 47, "650 nm": 47}, "permittivity_at_633_nm": {"ε1": 0.02, "ε2": 15}, "interband_ε2": {"0.5 eV": 24, "0.75 eV": 22, "1 eV": 18, "1.25 eV": 27, "1.5 eV": 18, "2 eV": 14, "3 eV": 6.8, "5 eV": 8.2}, "colour_CIELAB": {"L*": 72, "a*": 1, "b*": 8, "C*": 8}, "sunlight_absorbed_by_an_opaque_piece_percent": 51, "daylight_through_a_10_nm_film_percent": 36, "width_of_hyperbolic_range_eV": 0.0, "absorption_of_a_small_sphere_in_water_um2_per_um3": {"400 to 700 nm": 22, "700 to 1350 nm": 7.5}, "mean_interband_ε2_from_800_to_2500_nm": 22}, "ground_state": {"method": "r²SCAN", "program": "dft", "energy_above_hull_meV_per_atom": 15, "magnetic_order": "none"}, "notes_on_the_results": {"notes": ["The free electrons' plasma energy is 3.42 eV (3.9 across c and 2.2 along c). The plasmon is given for light polarised across c, where the crystal conducts best. That polarisation's ε₁ first rises through zero at 0.76 eV, but with an ε₂ of 22 that is too damped to count as a plasmon. The lowest zero that is sharp, or has little loss, is the plasmon at 16.74 eV.", "Up to 8 eV, the mean ε₂ of the transitions between bands has local peaks of 24 at 0.5 eV, 27 at 1.2 eV and 8.2 at 5.0 eV. For light polarised across c, the ε₂ of the transitions between bands is already over 1 at 0.3 eV, the lowest energy that is looked at, so no onset is given. A clear window, in which it stays under 1 just above the plasmon, is looked for only where the plasmon lies under 5 eV.", "At 633 nm, by axis, ε is 0.16 + 19i across c and −0.25 + 7.0i along c. Depending on the polarisation, it reflects 52% across c and 37% along c, a contrast of 15 points.", "The absorption of a small sphere of it in water has no strong, clear peak between 0.5 and 5 eV, but rises to 49 μm² per μm³ by 5 eV. The sphere's plasmon needs ε₁ near −3.5 and a small ε₂.", "From 2.24 eV to 3.22 eV, ε₁ is negative for one polarisation and positive for another, and that is the widest of several such stretches. But to count as hyperbolic it has to be larger in size than ε₂ in both, and no such range is 0.05 eV wide. Within that stretch it comes nearest at 3.00 eV, where ε is −1.8 + 9.1i across c and 3.2 + 2.4i along c."]}, "run_times": {"this_property": ["r²SCAN single point with independent-particle optics (5 atoms, 800 k-points, 400-point k-mesh for the optics, 69 bands, k·p interpolation between the k-points): 52 s on 4 vCPUs (AMD EPYC)."]}}